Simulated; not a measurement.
{"formula": "AgSbF6", "space_group": "Ia-3", "property": "point defect", "of": {"defect": "Sb on Ag's site"}, "method": {"name": "r²SCAN supercell at one k-point, searched from several starting structures in PBEsol, corrected for its size, and set against HSE06's band edges", "program": "VASP 6.6.1, with our DFT code for the band edges and the permittivity, and pydefect 0.10.1 for the correction"}, "notes": ["The band edges are HSE06's, by our DFT code, 3.7 eV apart. Aligned by the mean electrostatic potential, HSE06's valence-band top lies 1.08 eV below r²SCAN's, and its conduction-band bottom 0.55 eV above r²SCAN's, whose gap is 2.10 eV with the supercell's settings. These values leave out spin–orbit coupling, which narrows the ground state's gap by 0.15 eV. Unless it is said below, a deep level stays put while those edges move, so its depth changes by that edge's shift.", "Only the nearest neighbours are listed, so longer bonds may be left out.", "The remaining notes are on the crystal's structure and ground state.", "r²SCAN puts Cu's and Ag's filled d levels too high, so such a compound's gap is typically 1 to 2 eV too narrow, and can close.", "With spin–orbit coupling a gap in r²SCAN is usually too narrow, so it needn't be nearer the real one than the gap without."], "caution": "Some of these results are doubtful; see the notes after them.", "structure": {"cell": {"a": 9.72}, "sites": [["Ag", "8a", 0, 0, 0], ["Sb", "8b", 0.25, 0.25, 0.25], ["F", "48e", 0.1039, 0.1361, 0.3118]], "relaxed_in": "r²SCAN", "starting_structure": "a measured one from the Crystallography Open Database"}, "values": {"stable_charges": null, "transition_levels": null, "formation_energy_with_fermi_level_at_valence_band_top_eV": null, "formation_energy_with_fermi_level_in_mid_gap_eV": null}, "ground_state": {"method": "r²SCAN", "program": "our DFT code", "energy_above_hull_meV_per_atom": 0, "magnetic_order": "none"}, "notes_on_the_results": {"notes": ["Charges from +4 to 0 were calculated, in a supercell of 64 atoms whose images lie 9.7 Å apart. There, at one mean-value k-point, away from Γ, VASP relaxed 17 defect structures with PBEsol, and then, with r²SCAN, the best at each charge that the defect held. A relaxation stops, often at its first step in the second functional, once it is predicted to gain under 4 meV more in the first or 8 meV in the second, and that gain is counted. One that runs out of steps may have up to 50 meV left. The size correction (after Kumagai and Oba) uses a static permittivity taken as 10.2. In our DFT code's perturbation theory with r²SCAN a polar vibration is too near zero in frequency to fix the permittivity, and that vibration is taken as real and very soft.", "The defect's levels aren't settled, since at a charge of +4, +2 and +1 the whole cell rearranged. Started from the same rearrangement, the perfect supercell gains nothing that matters in PBEsol, so the rearrangement is the defect's own, and reaches too far for this cell.", "The study goes on without counting those runs of the defect, so none of the numbers below is settled. That leaves no calculated state at a charge of +4, though one there may be stable. It may lie far lower, so any formation energy below may be far too high, and any charge beyond those that were calculated is a guess. As the Fermi level rises through the gap, the defect's charge goes from +2 to 0. (+2/0) lies 2.19 eV above the valence-band top and 1.54 eV below the conduction-band bottom. It takes more than one electron at once, but there the charge +1 lies 0.06 eV higher, so near that a negative U isn't shown.", "At a charge of +2, it has 6 F at 2.26 Å, where Ag had 6 F at 2.47 Å. At a charge of 0, it has 6 F at 1.88 to 2.47 Å, where Ag had 6 F at 2.47 Å, and lies 0.5 Å off the site, and one F atom has moved 1.3 Å towards the defect's site.", "Formation energy, not settled: 1.83 eV with the Fermi level in mid-gap (−1.90 eV at the valence-band top and 2.49 eV at the conduction-band bottom), under the conditions of growth that favour the defect most, with chemical potentials, counted from the elements at 0 K, of −2.05 eV for Sb and 0.00 eV for Ag, in equilibrium with solid SbF₃ from the Materials Project. Under the conditions that favour it least, it costs 5.59 eV more. Where the energy is below zero, the defect would form until it had moved the Fermi level.", "At a charge of 0 the defect can capture a hole from the valence-band top, which frees 2.13 eV. Its luminescence isn't settled, since its levels aren't, so these numbers are only for information. The atoms then move, by 16.8 amu^½ Å in mass-weighted distance, and give 0.87 eV to phonons, so the emission peaks at 1.26 eV. Of that relaxation, 0.44 eV is the correction for the cell's size, mostly for the ions' polarisation beyond it. The motion and its forces are only those within the cell. By the forces that set off that motion, the phonons' mean energy is 38 meV, and so the Huang–Rhys factor is 23. That makes the band 0.43 eV wide at half its height in the cold, and 0.54 eV at 300 K. The two states' parabolas cross 0.45 eV up, which is the classical barrier to capture without light. Any error in HSE06's gap passes into these energies. This capture is at the level (+1/0), 2.13 eV above the valence-band top and 1.60 eV below the conduction-band bottom. That isn't among the levels above, since the state at a charge of +1 misses being stable by 0.06 eV where it comes nearest. In that state, with one unpaired electron and 72% of the atoms' spin on one Sb, it has 6 F at 2.36 to 2.42 Å, where Ag had 6 F at 2.47 Å.", "At a charge of +4, +2, +1 and 0 at least one starting structure didn't settle, or rearranged the whole cell, and is left out. No run was made at a negative charge, since the search stops where PBEsol shows no level of the defect's own for more electrons, so such a state isn't ruled out.", "These further numbers aren't settled. States at a charge of +2 and +1 aren't counted, since the whole cell rearranged. If they are counted, then by r²SCAN's own states, at +2, +1 and 0, (+2/0) lies 1.40 eV below the conduction-band bottom, and the uncounted state at a charge of +1 misses being stable by 0.12 eV. The formation energy in mid-gap is then 1.55 eV, under the conditions of growth that favour the defect most.", "The remaining notes are on the crystal's structure and ground state.", "Learned potentials relaxed some other structures of this formula and put them higher, and DFT didn't calculate them, so one may still be lower.", "The ground state's band edges weren't searched for again with spin–orbit coupling, so its gap with that may be too wide."], "on_the_method": {"known_error": "This sort of defect wasn't checked systematically, but donors' levels deeper than 0.1 eV were 0.4 eV from measured ones on average, and anion vacancies' 0.6 eV; formation energies were 0.5 eV off for Schottky and Frenkel pairs, nearly all in halides, and a like calculation of neutral oxygen vacancies was 0.8 eV off."}}, "run_times": {"this_property": ["Our DFT code, r²SCAN single point (32 atoms, 5×5×5 k-mesh): 13 s on 16 vCPUs (Intel Xeon).", "Our DFT code, HSE06 single point (32 atoms, 3×3×3 k-mesh): 46 s on 16 vCPUs (Intel Xeon).", "Our DFT code, r²SCAN single point with band energies (32 atoms, 4×4×4 k-mesh, bands at 4 k-points): 21 s on 4 vCPUs (Intel Xeon).", "Our DFT code, r²SCAN DFPT Γ-point phonons, permittivity and Born charges with their ground state (32 atoms, 32 k-points, further k-points of its own for the field's response): 2.2 min on 16 vCPUs (AMD EPYC).", "pydefect, finite-size charge corrections, 19 runs: 1 to 3 s each on 4 vCPUs (AMD EPYC), summing to 32 s.", "Its runs, timed or not, include those on the perfect crystal, and any on an element, but not those behind its hull of competing phases."]}}